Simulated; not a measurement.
{"formula": "Sr2Bi2O5", "space_group": "Pnma", "property": "quasiparticle band gap", "method": {"name": "G₀W₀ from r²SCAN, without phonons or spin–orbit coupling, but for the values that name the coupling", "program": "dft", "known_error": "In our tests on nine simple compounds of Tl, Pb or Bi, G₀W₀ from r²SCAN was 0.3 eV too wide on average with spin–orbit coupling."}, "notes": ["For the gap with spin–orbit coupling, each band edge is moved as the coupling moves it in r²SCAN.", "Excitons absorb light below this gap: by some tens of meV in a covalent semiconductor, by up to several tenths of an eV in an oxide, and by 1 to 4 eV where molecular ions or separate groups, such as NO₂⁻ or VO₄³⁻, hold them.", "The DFT code gives the quasiparticle levels, and our own scripts extrapolate them in plane waves and k-points and interpolate them onto a denser mesh of k-points.", "Coordinates of k are in the reciprocal axes of the conventional cell."], "caution": "The crystal's structure or ground state is in some doubt; see the notes after the results.", "values": {"band_gap_eV": 3.98, "gap_type": "indirect, but nearly direct", "valence_top_at": "Γ", "conduction_bottom_at": "near k = (0, 0.27, 0)", "least_direct_gap_eV": 4.03, "least_direct_gap_at": "Γ", "numerical_error_eV": 0.08, "quasiparticle_weight_at_valence_top": 0.77, "quasiparticle_weight_at_conduction_bottom": 0.81, "gap_between_the_same_states_in_r²SCAN_eV": 2.67, "gap_between_the_same_states_with_bare_exchange_eV": 9.2, "band_gap_with_spin_orbit_eV": 3.93, "least_direct_gap_with_spin_orbit_eV": 3.98}, "structure": {"cell": {"a": 14.389, "b": 6.184, "c": 7.671}, "sites": [["Sr", "4c", 0.0533, 0.25, 0.1233], ["Sr", "4c", 0.0661, 0.25, 0.6267], ["Bi", "4c", 0.3089, 0.25, 0.3691], ["Bi", "4c", 0.3162, 0.25, 0.8837], ["O", "4c", 0.2582, 0.25, 0.6283], ["O", "8d", 0.0863, 0.5102, 0.3674], ["O", "8d", 0.0928, 0.511, 0.8821]], "relaxed_in": "r²SCAN", "starting_structure": "a calculated one from the Materials Project"}, "ground_state": {"method": "r²SCAN", "program": "dft", "energy_above_hull_meV_per_atom": 0, "band_gap_eV": 2.67, "band_gap_with_spin_orbit_eV": 2.61, "magnetic_order": "none"}, "notes_on_the_results": {"notes": ["At their nearest, the two edges' k-points lie 0.28 Å⁻¹ apart.", "Other k-points, in another valley or along a flat band, lie so near an edge in energy that whether the gap is direct is too close to tell. Taken at face value, the conduction band is 0.05 eV higher at Γ than at a point near k = (0, 0.27, 0).", "On 8 k-points, with the screening and the empty bands cut off at 100 eV, G₀W₀'s gap is an unconverged 3.65 eV. Extrapolating the mesh, from 4 and 8 points, changes that by 0.00 eV. Extrapolating the basis, by runs with harder PAW files and cutoffs of up to 260 eV on a coarser mesh, and by a remainder that is fitted to higher cutoffs in small cells, changes it by +0.34 eV. An edge lies between the mesh's points, where the correction is interpolated. The numerical error is about ±0.08 eV, mostly from the basis.", "The remaining notes are on the crystal's structure and ground state.", "Only estimates put some other structures of this formula higher, so one may still be lower. They rest partly on a stored DFT result in the DFT code's r²SCAN+rVV10, shifted by a fit to the scale of the DFT code's r²SCAN, and partly on a structure that a learned potential relaxed, and DFT didn't."]}, "run_times": {"this_property": ["G₀W₀@r²SCAN quasiparticle energies with their ground state, 3 runs (36 atoms): from 46 s (4 k-points, 1,710 bands, 100 eV screening cutoff) to 3.3 min (8 k-points, 1,710 bands, 100 eV screening cutoff) on 16 vCPUs (AMD EPYC), summing to 6.1 min.", "G₀W₀@r²SCAN quasiparticle energies with their ground state (36 atoms, 2 k-points, 1,710 bands, 100 eV screening cutoff): 84 s on 4 vCPUs (AMD EPYC).", "G₀W₀@r²SCAN quasiparticle energies with their ground state, 2 runs (36 atoms, 2 k-points): 2.2 min (3,477 bands, 165 eV screening cutoff) and 6.2 min (6,691 bands, 260 eV screening cutoff) on 60 vCPUs (AMD EPYC).", "r²SCAN single point with band energies, 2 runs (36 atoms, 18 k-points): 17 s (bands at 1 k-point) and 18 s (bands at 2 k-points) on 4 vCPUs (AMD EPYC).", "r²SCAN+SOC single point with band energies (36 atoms, 18 k-points, with a search for the band edges over many further k-points): 46 s on 16 vCPUs (AMD EPYC).", "Together these used 10 vCPU-hours."]}}